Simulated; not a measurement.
{"formula": "Ba3PbO4", "space_group": "C2/m", "property": "band gap under pressure", "method": {"name": "r²SCAN, from cells of slightly less and more volume with the shape and atoms relaxed, at 0 K", "program": "dft", "known_error": "In our tests of r²SCAN on nine mostly stiff crystals without moments, the gap's dE/d ln V was on average 1.0 eV from the measured one and its dE/dP 7 meV per GPa, though a soft crystal's error per GPa can be many times that."}, "notes": ["The slopes leave out spin–orbit coupling, which can change them.", "The remaining notes are on the crystal's structure and ground state.", "The gap in r²SCAN is typically 20 to 30% too narrow, by our tests."], "caution": "Some of these results are doubtful; see the notes after them.", "values": {"gap_slope_with_pressure_meV_per_GPa": -15.3, "gap_slope_with_log_volume_eV": 0.87, "least_direct_gap_slope_with_log_volume_eV": 1.39, "hydrostatic_bulk_modulus_GPa": 57.1}, "structure": {"cell": {"a": 7.734, "b": 7.871, "c": 10.942, "beta": 90.01}, "sites": [["Ba", "4g", 0, 0.248, 0], ["Ba", "4h", 0, 0.2489, 0.5], ["Ba", "4i", 0.2481, 0, 0.7475], ["Pb", "4i", 0.242, 0, 0.2626], ["O", "4i", 0.2476, 0, 0.4878], ["O", "4i", 0.2469, 0, 0.9755], ["O", "8j", 0.047, 0.2042, 0.2565]], "relaxed_in": "r²SCAN", "starting_structure": "a calculated one from the Alexandria database"}, "ground_state": {"method": "r²SCAN", "program": "dft", "energy_above_hull_meV_per_atom": 16, "band_gap_eV": 2.5, "band_gap_with_spin_orbit_eV": 2.53, "magnetic_order": "none"}, "notes_on_the_results": {"notes": ["With 2% less and more volume (steps of 0.02 in ln V), and the shape and atoms relaxed, the pressure changes by +1.20 and −1.08 GPa, which is a bulk modulus of 57.1 GPa. Each 1% of volume changes a by 0.33%, b by 0.18% and c by 0.49%, and the angles too.", "The r²SCAN gap changes by −15 meV when squeezed and by +19 meV when stretched, so dE/d ln V is 0.87 eV and dE/dP is −15.3 meV per GPa.", "The least direct gap changes by −25 meV when squeezed and by +31 meV when stretched, so its dE/d ln V is 1.39 eV and its dE/dP is −24.4 meV per GPa.", "A slope of under 1 eV in the volume is within the method's error, so even its sign is unsure.", "The remaining notes are on the crystal's structure and ground state.", "Another structure of this formula, one from our own calculations in space group R3m, lies 14 meV per atom below the crystal."]}, "run_times": {"this_property": ["r²SCAN relaxation in a fixed cell, 7 runs (16 atoms, 128 k-points): from 20 s (1 step) to 48 s (6 steps) on 16 vCPUs (Intel Xeon), summing to 4.1 min.", "r²SCAN single point with band energies, 3 runs (16 atoms, 30 k-points, bands at 24 k-points): 20 s each on 4 vCPUs (Intel Xeon), summing to 60 s.", "Together these used 69 vCPU-minutes."]}}